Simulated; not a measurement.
{"formula": "La3NiAlS7", "space_group": "P6_3", "property": "band gap", "method": {"name": "HSE06, without phonons or spin–orbit coupling", "program": "dft", "known_error": "In our tests on 44 magnetic insulators of 3d metals, HSE06 missed the measured gap, mostly an edge of absorption, by 0.7 eV on average, and was usually too wide."}, "notes": ["HSE06's band edges were sought on its k-mesh, at points where the ground state's bands lie at or near their edges, and where its own levels pointed to a narrower gap. So a place that symmetry doesn't fix is usually taken from those bands, and is only rough.", "HSE06 can open a false gap in a magnetic chalcogenide, pnictide or intermetallic compound of V, Cr, Fe, Co or Ni that is really a metal, or make a real gap far too wide: in one of our tests three times the measured one.", "Excitations within a partly filled d shell can absorb light far below this gap.", "Coordinates of k are in the reciprocal axes of the conventional cell.", "The remaining notes are on the crystal's structure and ground state.", "r²SCAN can choose the wrong magnetic order, or give one to a crystal that really has none."], "caution": "The crystal's structure or ground state is in some doubt; see the notes after the results.", "structure": {"cell": {"a": 10.096, "c": 6.191}, "sites": [["La", "6c", 0.1471, 0.3744, 0], ["Ni", "2a", 0, 0, 0.3124], ["Al", "2b", "1/3", "2/3", 0.4237], ["S", "2b", "1/3", "2/3", 0.7827], ["S", "6c", 0.0893, 0.2223, 0.573], ["S", "6c", 0.0988, 0.5765, 0.2808]], "relaxed_in": "r²SCAN", "starting_structure": "a calculated one from the Materials Project"}, "values": {"band_gap_eV": 2.98, "gap_type": "indirect", "valence_top_at": "near k = (0, 0, 0.25)", "conduction_bottom_at": "L", "least_direct_gap_eV": 3.08, "least_direct_gap_at": "near k = (0.17, 0.08, 0.29)"}, "ground_state": {"method": "r²SCAN", "program": "dft", "energy_above_hull_meV_per_atom": 0, "band_gap_eV": 1.69, "magnetic_order": "antiferromagnetic"}, "notes_on_the_results": {"notes": ["The remaining notes are on the crystal's structure and ground state.", "The crystal's relaxation moved far from the starting structure."]}, "run_times": {"this_property": ["HSE06 single point with band energies (24 atoms, 16 k-points, bands at 2 k-points, spin-polarised): 23 min on 16 vCPUs (AMD EPYC)."]}}